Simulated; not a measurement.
{"formula": "La4Pt3", "space_group": "R-3c", "property": "Bader charges", "method": {"name": "r²SCAN, with Bader's analysis of the density", "program": "our DFT code", "known_error": "In our tests on over 100 crystals, our DFT code's and VASP's mean charges of an element differed by 0.01 e in the median, and by about 0.3 e at most, in perchlorates, where our DFT code's match a calculation with all the electrons."}, "notes": ["Sites are numbered by element in the order of the structure's list, and are given only where an element's atoms differ by 0.05 e or more.", "A Bader charge is not an oxidation state: in a salt it's usually smaller, and in an alloy it also counts how the atoms share the space.", "Our own script averages the atoms' charges, and gives any maximum of the density on a bond between two like atoms of a non-metal or metalloid to those atoms.", "Electrons between the atoms, as in an electride, count as an atom's unless the density has a maximum there.", "The values leave out spin–orbit coupling."], "structure": {"cell": {"a": 13.341, "c": 7.6}, "sites": [["La", "6b", 0, 0, 0], ["La", "18e", 0.4491, 0, 0.25], ["Pt", "18e", 0.1851, 0, 0.25]], "relaxed_in": "r²SCAN", "starting_structure": "a calculated one from the Alexandria database"}, "values": {"mean_charges_e": {"La": 1.4, "Pt": -1.86}, "charges_of_unlike_sites_e": {"La1": 1.48, "La2": 1.37}, "mean_basin_volumes_Å3": {"La": 23.5, "Pt": 33.7}}, "ground_state": {"method": "r²SCAN", "program": "our DFT code", "energy_above_hull_meV_per_atom": 0, "magnetic_order": "none"}, "run_times": {"this_property": ["Our DFT code, r²SCAN single point with Bader charges (14 atoms, 256 k-points): 14 s on 16 vCPUs (AMD EPYC)."]}}